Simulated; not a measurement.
{"property": "how strain changes a point defect's energies", "host": "fcc Au", "formula": "Au", "defect": "vanadium on a site of Au", "symbol": "V_Au", "method": "Plane-wave PAW DFT, in a supercell of 108 sites with 6×6×6 k-points, Methfessel–Paxton smearing of 0.2 eV and the defect's own symmetry, at 0 K and without vibrations, dispersion or spin–orbit coupling. It started on that site and was rattled and relaxed, and no other site was searched. PBEsol relaxed the atoms to 0.005 eV/Å without strain, and to 0.01 at each strain of the series. r²SCAN and RPBE each moved the atoms again, without strain. Each method has its own lattice and elastic constants, and its cutoff's middle is 390 eV in PBEsol, 450 eV in r²SCAN and 390 eV in RPBE. Each relaxed cell was searched for lower electronic states of that symmetry. A strained one starts from the unstrained structure and magnetic order, so another form may come lower under strain. Dipoles come from the stress less the perfect supercell's, averaged over the defect's own symmetry.", "known_error": "On about 4×4×4 k-points the main method (PBEsol, or RPBE in Fe, Co and Ni) missed 63 measured volumes of solutes and vacancies in elemental metals by just over 25% of their mean size on average, with every clear sign right, which narrowly fails a mark that was set beforehand. It was worst in iron and for both vacancies that were checked, whose contractions came out about twice the measured ones. No compound was checked. The series' departures from straight lines depend on the k-mesh, and are unsure.", "definitions": "Strain and stress are positive in tension. The conventional cell's a lies along x and its b in the plane of x and y, and tensors are listed as xx, yy, zz, yz, xz and xy. The elastic dipole is minus the formation energy's slope in the strain, with the atoms' chemical potentials fixed. The relaxation volume is that energy's slope in the pressure, where 1 Å³ is 6.24 meV/GPa. It's the crystal's change of volume at a fixed number of sites. An atom's listed neighbours are only its nearest, and may leave out bonds that are over about a tenth longer. Under biaxial strain the crystal is a film on the named plane with a free face, and under uniaxial stress a bar along the named direction with free sides, both by linear elasticity.", "notes": ["In r²SCAN the program doubted the state or energy of the defect (lowered_symmetry)."], "host_crystal": {"space_group": "Fm-3m", "a_b_c_Å": {"PBEsol": [4.083, 4.083, 4.083], "RPBE": [4.198, 4.198, 4.198]}, "volume_per_atom_Å3": {"PBEsol": 17.01, "RPBE": 18.5}, "bulk_modulus_GPa": {"PBEsol": 175, "RPBE": 121}, "elastic_constants_in_PBEsol_GPa": {"C11": 193, "C12": 166, "C44": 34}}, "structure_in_PBEsol": {"point_group_within_0.04_Å": "m-3m", "in_words": "One V has 12 Au at 2.85 Å, and lies on a site of Au, which in the perfect crystal has 12 neighbours at a mean 2.89 Å. The largest moments, in μB, are 2.25 on V.", "nearest_atoms_Å": ["V 0.00 0.00 0.00", "Au 2.01 2.01 0.00", "Au 2.01 0.00 2.01", "Au 2.01 0.00 -2.01", "Au -2.01 2.01 0.00", "Au -2.01 -2.01 0.00", "Au 0.00 -2.01 -2.01", "Au -2.01 0.00 2.01", "Au 0.00 2.01 2.01", "Au 0.00 -2.01 2.01", "Au 2.01 -2.01 0.00", "Au -2.01 0.00 -2.01", "Au 0.00 2.01 -2.01"]}, "change_in_the_cell's_moment_μB": {"PBEsol": 3.1, "RPBE": 3.3}, "guest's_moment_μB": {"PBEsol": 2.2, "RPBE": 2.5}, "Bader_charges_and_volumes_in_PBEsol": "V +1.20 e and 10.7 Å³", "elastic_dipole_eV": {"PBEsol": [-2.3, -2.3, -2.3, 0.0, 0.0, 0.0], "RPBE": [-1.7, -1.7, -1.7, 0.0, 0.0, 0.0]}, "relaxation_volume_Å3": {"PBEsol": -2.1, "RPBE": -2.3}, "agreement_of_the_methods": "Each of the defect's volumes and slopes has 3 methods. Of the 2 that aren't close to zero, they agree on every sign, and their range is a median 37% of the largest size.", "series_in_PBEsol": {"hydrostatic_pressure": {"volume_change_%": [-1.5, 0.0, 1.5], "pressure_GPa": [2.75, 0.0, -2.5], "defect": {"change_in_formation_energy_meV": [-36, 0, 32], "mean_distance_from_V_to_its_12_nearest_Au_Å": [2.832, 2.846, 2.86]}}, "biaxial_strain_on_(1 1 1)": {"strain_%": [-2.0, -1.0, 0.0, 1.0, 2.0], "stress_GPa": [-4.1, -1.83, 0.0, 1.45, 2.59], "volume_change_per_unit_strain": 0.62, "defect": {"change_in_formation_energy_meV": [-64, -30, 0, 1, 5], "mean_distance_from_V_to_its_12_nearest_Au_Å": [2.834, 2.84, 2.846, 2.851, 2.856]}}, "uniaxial_stress_along_[1 0 0]": {"strain_%": [-1.0, 0.0, 1.0], "stress_GPa": [-0.35, 0.0, 0.42], "volume_change_per_unit_strain": 0.07, "defect": {"change_in_formation_energy_meV": [-4, 0, -2], "mean_distance_from_V_to_its_12_nearest_Au_Å": [2.845, 2.846, 2.847]}}}, "run_times": ["PBEsol relaxation, in the DFT code (108 atoms): 122 s on 32 vCPUs (Intel Xeon).", "PBEsol relaxation and search for lower states of the perfect supercell, in the DFT code (108 atoms): 96 s on 32 vCPUs (Intel Xeon).", "PBEsol relaxation and search for lower states, in the DFT code (108 atoms): 331 s on 32 vCPUs (Intel Xeon).", "PBEsol relaxations and searches for lower states under strain of the perfect supercell, in the DFT code, 3 runs (108 atoms): 174 to 736 s each on 32 vCPUs (AMD EPYC).", "PBEsol relaxations and searches for lower states under strain, in the DFT code, 3 runs (108 atoms): 552 to 1,139 s each on 32 vCPUs (AMD EPYC, Intel Xeon).", "r²SCAN relaxation and search for lower states of the perfect supercell, in the DFT code (108 atoms): 199 s on 32 vCPUs (AMD EPYC).", "r²SCAN relaxation and search for lower states, in the DFT code (108 atoms): 1,451 s on 32 vCPUs (AMD EPYC).", "RPBE relaxation and search for lower states of the perfect supercell, in the DFT code (108 atoms): 80 s on 32 vCPUs (AMD EPYC).", "RPBE relaxation and search for lower states, in the DFT code (108 atoms): 182 s on 32 vCPUs (Intel Xeon)."]}